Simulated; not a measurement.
{"step": "SiCl4* → SiCl3* + Cl*", "face": "NiSi₂(111)", "about": "Part of a network of reactions for the thermal atomic layer deposition of NiSi2 on itself. The slab was cut from the crystal at rev-vdW-DF2's lattice (a = 5.437 Å), and is 10.9 Å thick, with its lowest 50% of atoms held and Si outermost. In rev-vdW-DF2 it had the lowest surface energy of 18 endings of 9 low-index faces that aren't polar, each in its smallest cell, at chemical potentials midway between those of the film's equilibria with its two neighbouring solids. In rev-vdW-DF2's tests of this slab with Cl, CO and an adatom, a finer k-mesh than the energies' moved an energy of adsorption by up to 0.02 eV (2.5%), a wider cell (where the site was the same) by 0.009 eV (1.1%), and more held layers by 0.01 eV (1.2%), where the percentages are of those energies' mean size.", "method": "Plane-wave PAW DFT in our DFT code. rev-vdW-DF2 made the structures and vibrations, from starts that learned potentials proposed, and r²SCAN+rVV10, optB88-vdW and RPBE are single points on those structures. optB88-vdW is close kin to rev-vdW-DF2, so their agreement shows little, and RPBE has no dispersion, so it binds large fragments too weakly. A star marks what is adsorbed. Each fragment is alone in its cell on a clean face, where a film that grows is crowded and rough. Energies are electronic, with no zero-point energy unless they say so. The slab is Ni36Si72, with its lowest 54 atoms held, in a cell of 1.15 nm² by 30 Å, with a dipole correction. Its k-mesh is 2×2 shifted for structures and 3×3 shifted for energies, which are extrapolated from a Gaussian smearing of 0.2 eV. Each energy had a search for lower electronic states. rev-vdW-DF2's also tested for a magnet, and the other methods have spin only where it found one. Wavenumbers are with the slab held still, so by the reduced mass the stretch of a bond to one of its atoms is too low, by up to about half where that atom is much the lighter. Reactants and products are each at their lowest found, and apart, from runs that aren't among those timed here. For a metal complex that any cycle doses, a whole silane, H2, O2, O3 and N2O, that is only among the forms in which it lands from the gas. Free molecules and solids were relaxed in rev-vdW-DF2 too, in cells and meshes of their own, and each method has one cutoff for them and the slab. Atoms count as bonded within 1.22 times the sum of their covalent radii plus 0.1 Å, and hollows of different stacking aren't told apart.", "search": "The learned potential PET-MAD began 18 scans and 40 guesses with the bonds half made, and refined the lowest, which it also tried at 24 other places. Another learned potential climbed from 32 copies of the lowest tops. DFT tried 1 of the lowest paths, and a lower one may exist. Moves between sites and conformers are taken to be faster than the step. One calculator jumped between all these structures, which is the likely cause of any warning on its trajectory's energy.", "known_errors": ["Against 15 barriers of small molecules on Ru, Rh, Ir and NiAl, derived from measurements (three are those of functionals that match molecular beams, one of them RPBE), the mean absolute error was 0.41 eV (46% of the mean size) in rev-vdW-DF2, 0.50 (55%) in r²SCAN+rVV10, 0.35 (39%) in optB88-vdW and 0.16 (18%) in RPBE. On average rev-vdW-DF2 put the 7 from the gas 0.56 eV (77%) too low, the 5 splittings on the surface 0.29 eV (31%) too low and the 3 recombinations 0.28 eV (22%) too high. In rev-vdW-DF2, 29 differences between them of over 0.2 eV (0.87 on average) were 58% off, and 86% had the right sign. So rev-vdW-DF2 missed our pass mark (0.2 eV and 25%, with differences under 50% off and 85% right in sign). RPBE met it. Trends between faces are barely tested. No measured case had a halogen, a precursor or a large ligand, or was on Mo or a silicide.", "A random 162 steps were searched again on PET-MAD alone, about three times as hard and from another seed. In rev-vdW-DF2 its top was over 0.1 eV lower (about 14% of a typical barrier) in 24, and that much higher in 11. Only 10 of the lower ones were converged saddles that lead to the products, and those were at most 0.5 eV lower.", "As a test of the program alone, VASP made r²SCAN+rVV10 single points on the same structures for 1099 steps of smaller fragments without spin. Its barriers differed from our DFT code's by a mean 0.004 eV (0.6% of their mean size), and by at most 0.03."], "outcome": "The top is a saddle that was converged on DFT's forces, with a negative curvature along its mode. DFT relaxations from its two sides gave the structures before and after it. Those could stop at 0.05 eV/Å, so either may be a shelf and no true minimum.", "top_above_the_reactants_eV": {"rev-vdW-DF2": 0.61, "r²SCAN+rVV10": 0.79, "optB88-vdW": 0.62, "RPBE": 1.05, "range": "0.44 eV, 57% of their mean size (0.18 eV without RPBE)"}, "top_above_the_free_molecule_eV": {"rev-vdW-DF2": 0.21, "r²SCAN+rVV10": 0.37, "optB88-vdW": 0.1, "RPBE": 1.28, "range": "1.18 eV, 241% of their mean size (0.27 eV without RPBE)", "signs": "agree"}, "reaction_energy_eV": {"rev-vdW-DF2": -1.06, "r²SCAN+rVV10": -1.16, "optB88-vdW": -1.07, "RPBE": -0.8, "range": "0.36 eV, 35% of their mean size (0.10 eV without RPBE)", "signs": "agree"}, "rates": {"about": "By transition-state theory, at kT/h over the highest in free energy of the top and the two sides, with no tunnelling, diffusion or count of equivalent paths. Where two fragments meet, a constant is per site, and is to be multiplied by both coverages. The adsorbate's atoms vibrate harmonically on a rigid slab, with imaginary modes and those under 50 cm⁻¹ raised to that, which understates the entropy of what is loosely bound.", "°C": [200, 300, 400], "forward": {"rev-vdW-DF2_zero_point_change_to_the_top_eV": -0.04, "rev-vdW-DF2_prefactor_over_the_top_at_300_°C_per_s": "1.2e+12", "log10_rate_constant_per_s": {"rev-vdW-DF2": [5.9, 7.0, 7.8], "r²SCAN+rVV10": [4.0, 5.4, 6.4], "optB88-vdW": [5.8, 7.0, 7.8], "RPBE": [1.3, 3.2, 4.5], "range": [4.6, 3.8, 3.3], "range_without_RPBE": [1.9, 1.6, 1.4]}}, "backward": {"rev-vdW-DF2_zero_point_change_to_the_top_eV": -0.02, "rev-vdW-DF2_prefactor_over_the_top_at_300_°C_per_s": "1.6e+12", "log10_rate_constant_per_s": {"rev-vdW-DF2": [-5.4, -2.3, -0.1], "r²SCAN+rVV10": [-8.4, -4.8, -2.2], "optB88-vdW": [-5.6, -2.5, -0.3], "RPBE": [-7.3, -3.9, -1.5], "range": [3.0, 2.5, 2.1], "range_without_RPBE": [3.0, 2.5, 2.1]}}, "from_the_gas": {"about": "Of an ideal gas that is trapped at every collision, and then either leaves or takes this step, on 15 sites a nm².", "collisions_per_site_and_s_at_10_Pa": [6200.0, 5600.0, 5200.0], "log10_chance_per_collision": {"rev-vdW-DF2": [-6.1, -5.6, -5.1], "r²SCAN+rVV10": [-7.8, -7.0, -6.3], "optB88-vdW": [-5.0, -4.6, -4.3], "RPBE": [-17.5, -14.9, -13.1], "range": [12.5, 10.3, 8.8], "range_without_RPBE": [2.8, 2.4, 2.0]}}}, "in_rev-vdW-DF2": {"apart": {"SiCl4*": "no bond to the slab", "Cl*": "Cl to 1 Si", "SiCl3*": "Si to 1 Si"}, "along_the_path": {"before": {"eV_against_the_top_on_the_structures_mesh": -0.65, "parting_Si2–Cl4_Å": 2.04, "bonded": "no bond to the slab"}, "top": {"eV_against_the_top_on_the_structures_mesh": 0.0, "parting_Si2–Cl4_Å": 2.27, "bonded": "Si to 1 Si"}, "after": {"eV_against_the_top_on_the_structures_mesh": -1.58, "parting_Si2–Cl4_Å": 4.16, "bonded": "Si to 1 Si; Cl to 1 Si"}}, "at_the_top": {"bonds_to_the_slab_Å": {"Si2–Si(s)": [2.49]}, "own_bonds_Å": {"Cl1–Si2": 2.12, "Si2–Cl3": 2.18, "Si2–Cl4": 2.27, "Si2–Cl5": 2.11}, "bader_charge_e": -0.52, "bader_charges_e": {"Cl1": -0.72, "Si2": 2.26, "Cl3": -0.7, "Cl4": -0.66, "Cl5": -0.69}, "work_function_eV": {"clean": 4.74, "with_it": 5.79}, "largest_move_of_a_slab_atom_Å": 0.12, "wavenumbers_cm-1": "71i 25 35 40 79 91 129 138 182 210 228 260 366 452 480", "structure_Å": "Cl1 0.00 0.00 2.70; Si2 1.89 0.94 2.61; Cl3 1.73 3.12 2.55; Cl4 3.56 -0.57 2.37; Cl5 2.31 0.98 4.68; Si(s) 1.85 1.03 0.12"}}, "notes": ["SiCl4* is taken as it lands from the gas, with no full bond from its Si to the slab. A form with one may be much lower, and may be the one in which it lands on another face.", "In RPBE the reactant lies above the free molecule at this structure, so that method's rates here mean little."], "run_times": ["a search for a fragment's poses with the learned potential PET-MAD (113 atoms): 900 s on 16 vCPUs (AMD EPYC).", "a search for a step's saddles with the learned potential PET-MAD (113 atoms): 2,037 s on 16 vCPUs (AMD EPYC).", "rev-vdW-DF2 search for a saddle and its ends in our DFT code, with the learned potential PET-MAD choosing the steps (113 atoms): 401 s on 16 vCPUs (AMD EPYC).", "rev-vdW-DF2 relaxation of a slab in our DFT code (108 atoms): 33 s on 16 vCPUs (AMD EPYC).", "rev-vdW-DF2 single point on a slab in our DFT code, with a search for lower electronic states, 3 runs (108 to 113 atoms): 26 to 400 s each on 16 vCPUs (AMD EPYC).", "r²SCAN+rVV10 single point on a slab in our DFT code, with a search for lower electronic states, 2 runs (108 to 113 atoms): 154 to 274 s each on 16 vCPUs (AMD EPYC).", "optB88-vdW single point on a slab in our DFT code, with a search for lower electronic states, 2 runs (108 to 113 atoms): 47 to 82 s each on 16 vCPUs (AMD EPYC).", "RPBE single point on a slab in our DFT code, with a search for lower electronic states, 2 runs (108 to 113 atoms): 34 to 58 s each on 16 vCPUs (AMD EPYC).", "searches for saddles and their ends with a learned potential, and not DFT (113 atoms): 16 s on one shared H100.", "rev-vdW-DF2 force constants of an adsorbate by finite differences in our DFT code (113 atoms): 489 s on 16 vCPUs (AMD EPYC)."]}